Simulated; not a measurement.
{"formula": "ZnTe", "space_group": "F-43m", "property": "the optical frequencies, with the atoms that move in each", "method": {"name": "lattice dynamics at Γ, starting from the crystal as relaxed in OFR2", "program": "VASP 6.6.1", "run_in": "OFR2", "as_run": ["VASP calculated the vibrations at Γ from displacements in OFR2, for the relaxed crystal."], "in_general": "The harmonic frequencies at the zone centre of the primitive cell are calculated in the ground state's own method and magnetic order, for a metal or an insulator. They leave out the longitudinal shift, anharmonicity and the rest of the zone, so they can't show that a crystal is stable. Against 15 or more crystals' measurements, r²SCAN's and HSE06's highest frequency was typically 2 or 3% off, more if soft. Our DFT code gives the force constants, or VASP the forces on displaced atoms, from which our own scripts take them. The scripts impose the crystal's symmetry and the acoustic sum rule, and find the modes."}, "notes": ["VASP calculated the vibrations at Γ from displacements in OFR2, for the relaxed crystal."], "structure": {"cell": {"a": 6.058}, "sites": [["Zn", "4a", 0, 0, 0], ["Te", "4c", 0.25, 0.25, 0.25]], "relaxed_in": "OFR2", "starting_structure": "a measured one from the Crystallography Open Database"}, "values": {"lowest_optical_vibration_at_Γ_in_cm⁻¹": 181, "highest_vibration_at_Γ_without_the_longitudinal_shift_in_cm⁻¹": 181}, "notes_on_the_results": {"notes": ["Optical vibrations at Γ in cm⁻¹: 181 (×3). Its kinetic energy is 66% Zn and 34% Te. In a polar crystal these are the transverse frequencies.", "Each element's frequency in cm⁻¹, if one of its atoms moved in every primitive cell, all in step, with the other atoms held, as a root mean square over sites and directions: Zn 147 and Te 106. The root mean square of all the frequencies at Γ, with the three acoustic ones as zero, is 128 cm⁻¹."]}, "run_times": {"this_calculation": ["VASP, OFR2 forces in one displaced cell for Γ phonons, 4 runs (2 atoms, 7×7×7 k-mesh): 26 to 36 s each on 16 vCPUs, summing to 2.0 min."]}}